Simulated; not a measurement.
{"formula": "Ga2O3", "crystal": "β-Ga2O3", "space_group": "C2/m", "property": "how much a point defect lowers the lattice thermal conductivity", "of": {"defect": "a vacancy on O's site", "site": "4i (0.4963, 0, 0.7561)", "charge": 2, "unpaired_electrons": 0, "masses_amu": {"O": 16.0}, "1e20_per_cm3_as_percent_of_the_atoms": 0.11}, "series": ["Defects on O's site in β-Ga2O3, at a charge of +2, as scatterers of heat", "A vacancy on O's site in β-Ga2O3, at 4i (0.4963, 0, 0.7561), at each charge, as a scatterer of heat", "A vacancy on O's site in different crystals, at a charge of +2, as a scatterer of heat"], "method": {"programs": "VASP 6.6.1 for the forces, phono3py 4.13 for three-phonon scattering and the Boltzmann equation, FourPhonon 1.3 for four-phonon scattering, and our own scripts for the sum over the three lowest branches, isotope scattering (by Tamura's formula), relaxations, force constants and T-matrix", "steps": ["The defect was relaxed in r²SCAN from only 3 starting structures, which ended within 0.01 eV of each other, and the lowest was kept, so a lower structure may have been missed. Its charge and spin were chosen to give a closed shell, and we haven't checked that this charge is the stable one at any Fermi level.", "It was relaxed in r²SCAN in supercells of 90 and 160 sites, and from r²SCAN's structure in HSE06 and in PBEsol in 90, each at that method's own lattice constants, in a uniform background charge. Its distances and stretching constants are given for the large supercell in r²SCAN, and for the small one in the other two.", "In each of those, force constants were calculated for the first neighbours of the vacant site, and for any far-moved or spin-bearing atoms and their neighbours, by moves of ±0.02 Å, with symmetry used for equivalent atoms. In r²SCAN's small supercell that was done for the nearest 17 atoms, out to about the second neighbours, and every method takes the outer ones' part from there. HSE06 and PBEsol take the change from the small supercell to the large one from r²SCAN. Further out, to about 9 Å, the change in the force constants comes from the defect's strain and the pure crystal's third-order constants.", "Each phonon's rate of scattering is the T-matrix's, which holds to all orders for one defect in an endless crystal (after Mingo and others, 2010). It's averaged over the defect's orientations, multiplied by the concentration, and added to the phonon's other rates. A rate that is given for a frequency is a weighted mean over the phonons within about 12% of it, each scaled to it as the fourth power (or within about 20% and as the square, for the pure crystal's). So near a sharp resonance it can be far from the rate at that very frequency. Mass and bonds interfere, so their separate parts don't add up to the whole. A resonance here is a frequency at which one scattering channel's phase shift rises through an odd multiple of π/2, where that channel scatters as strongly as it can. It may be sharp or very broad, and is counted only if the shift goes on by at least 0.1π before it falls back. The shifts are found with the crystal's spectrum smoothed over about 0.2% of its highest frequency, so a resonance that needs a sharper feature of that spectrum, such as a flat band's edge, isn't counted. In 200 tests on coarser grids of frequencies and wavevectors, 96% gave the same result within 3%. In the others the lowest resonance moved by up to 60%, or was found on only one grid.", "The pure crystal was relaxed in each method, at 0 K and with no thermal expansion. HSE06's was relaxed in r²SCAN with the hybrid's change in the forces and stress added, as found in a supercell of 90 atoms.", "Its harmonic force constants come from moving each atom by ±0.02 Å, in r²SCAN in a supercell of 160 atoms. HSE06's and PBEsol's are those, plus the method's own difference from r²SCAN in 90 atoms. Each supercell has one k-point, away from Γ, and a cutoff of 420 eV. The dipoles' long-range part has VASP's Born charges in PBEsol, and the electronic permittivity in r²SCAN from our DFT code. It's multiplied by 1.05 in HSE06 and 0.91 in PBEsol, as fitted to their distant force constants.", "Its third- and fourth-order constants were fitted to the forces in small, randomly shaken supercells, in r²SCAN and in PBEsol. HSE06 has no fit of its own. It takes r²SCAN's, with the third order multiplied by 0.99, the ratio of the two methods' cubic forces in one shaken supercell.", "The conductivity is the lattice's alone, with three-phonon, four-phonon and natural isotope scattering, and is a mean over directions unless one is named. Relaxation times were summed over a mesh of 2,990 wavevectors, except in the three lowest branches, which our own script summed over 6,000 distinct ones that crowd towards Γ. There the three- and four-phonon rates are interpolated, with the three-phonon ones near Γ calculated on meshes two and four times as fine. For longer waves than were calculated, both are taken to fall as the square of the frequency. What the full solution of the Boltzmann equation adds to the relaxation times' result was taken from a mesh of 126 wavevectors, and the tunnelling between branches was added."], "known_error": "This method missed our pass mark against measurements at 300 K. For 11 impurities that give few free carriers, r²SCAN's added thermal resistivity is typically off by a factor of 1.6, either way, where the mark was 1.5. The worst three are off by 2.5 to 3, and the conductivity itself typically by 22%. Of 21 pairs of their samples that differ clearly, 15 are in the right order. A twelfth impurity gave no result. No oxide is in that check. It's much worse for dopants that give free carriers. For five in Si, 3C-SiC and GaN, the measured added resistivity is typically four times r²SCAN's, and can be far more, probably because the carriers' own scattering is left out. So these values aren't those of a crystal with that many free carriers. The change in the force constants is cut off beyond the nearest atoms, in every method alike. Against r²SCAN's own forces for a frozen sound wave, on ten dopants, that put the bonds' part of the scattering off by about 10% in the middle of the acoustic band, and by a typical factor of 1.5 (2.7 at worst) at the lowest frequencies tested, either way. Against published calculations of 12 defects, r²SCAN's added resistivity is within 40% for nine. For three shallow dopants it's about two to four times smaller than theirs, which we haven't explained."}, "results": {"r²SCAN": {"mean_conductivity_at_300_K_without_free_carriers_W_per_m_K": {"pure": 19.0, "1e17 per cm³": 19.0, "1e18 per cm³": 18.9, "1e19 per cm³": 18.2, "1e20 per cm³": 14.2, "1e21 per cm³": 7.68}, "defects_per_cm3_that_lower_it_by": {"a tenth": 2.6e+19, "half": 4.9e+20}, "with_1e20_defects_per_cm3": {"fall_at_300_K_percent": 25, "added_thermal_resistivity_at_300_K_m_K_per_kW": 18, "other_conductivities_W_per_m_K": {"along a, at 300 K": {"pure": 14.1, "with_defects": 11.0}, "along b, at 300 K": {"pure": 24.5, "with_defects": 17.4}, "across a and b, at 300 K": {"pure": 18.6, "with_defects": 14.2}, "at 200 K": {"pure": 32.5, "with_defects": 21.1}, "at 400 K": {"pure": 13.6, "with_defects": 10.9}, "at 600 K": {"pure": 8.71, "with_defects": 7.54}, "with boundaries that limit free paths to 20 nm, at 300 K": {"pure": 6.17, "with_defects": 4.94}, "with boundaries that limit free paths to 100 nm, at 300 K": {"pure": 10.2, "with_defects": 7.43}, "with boundaries that limit free paths to 1000 nm, at 300 K": {"pure": 15.0, "with_defects": 10.7}}, "below_which_half_of_the_heat_is_carried_by_relaxation_times_at_300_K": {"frequency_THz": {"pure": 2.3}, "free_path_nm": {"pure": 79}}, "mean_scattering_rates_of_phonons_at_300_K_per_ns": {"1 THz": {"by_the_defects": 0.64, "in_the_pure_crystal": 16}, "1.5 THz": {"by_the_defects": 3.5, "in_the_pure_crystal": 36}, "2 THz": {"by_the_defects": 57, "in_the_pure_crystal": 63}, "3 THz": {"by_the_defects": 68, "in_the_pure_crystal": 130}, "4 THz": {"by_the_defects": 110, "in_the_pure_crystal": 210}, "6 THz": {"by_the_defects": 120, "in_the_pure_crystal": 320}}}, "lowest_resonance": {"frequency_THz": 2.1}, "the_neighbours_of_the_empty_site": [{"to": "1 Ga", "distance_Å": 2.16}, {"to": "2 Ga", "distance_Å": 2.63}], "O's_neighbours_in_the_pure_crystal": [{"to": "2 Ga", "distance_Å": 1.84, "stretching_constant_eV_per_Å2": 13.1}, {"to": "1 Ga", "distance_Å": 1.94, "stretching_constant_eV_per_Å2": 6.0}]}, "HSE06": {"mean_conductivity_at_300_K_without_free_carriers_W_per_m_K": {"pure": 16.4, "1e17 per cm³": 16.4, "1e18 per cm³": 16.4, "1e19 per cm³": 15.8, "1e20 per cm³": 12.5, "1e21 per cm³": 6.89}, "defects_per_cm3_that_lower_it_by": {"a tenth": 2.9e+19, "half": 5.5e+20}, "with_1e20_defects_per_cm3": {"fall_at_300_K_percent": 24, "added_thermal_resistivity_at_300_K_m_K_per_kW": 19, "other_conductivities_W_per_m_K": {"along a, at 300 K": {"pure": 12.1, "with_defects": 9.6}, "along b, at 300 K": {"pure": 20.9, "with_defects": 15.3}, "across a and b, at 300 K": {"pure": 16.3, "with_defects": 12.6}, "at 200 K": {"pure": 27.7, "with_defects": 18.4}, "at 400 K": {"pure": 11.8, "with_defects": 9.62}, "at 600 K": {"pure": 7.61, "with_defects": 6.68}, "with boundaries that limit free paths to 20 nm, at 300 K": {"pure": 5.65, "with_defects": 4.62}, "with boundaries that limit free paths to 100 nm, at 300 K": {"pure": 9.04, "with_defects": 6.79}, "with boundaries that limit free paths to 1000 nm, at 300 K": {"pure": 13.1, "with_defects": 9.51}}, "below_which_half_of_the_heat_is_carried_by_relaxation_times_at_300_K": {"frequency_THz": {"pure": 2.2}, "free_path_nm": {"pure": 74}}, "mean_scattering_rates_of_phonons_at_300_K_per_ns": {"1 THz": {"by_the_defects": 0.69, "in_the_pure_crystal": 21}, "1.5 THz": {"by_the_defects": 4.7, "in_the_pure_crystal": 47}, "2 THz": {"by_the_defects": 63, "in_the_pure_crystal": 82}, "3 THz": {"by_the_defects": 66, "in_the_pure_crystal": 160}, "4 THz": {"by_the_defects": 120, "in_the_pure_crystal": 280}, "6 THz": {"by_the_defects": 120, "in_the_pure_crystal": 380}}}, "lowest_resonance": {"frequency_THz": 1.8}, "the_neighbours_of_the_empty_site": [{"to": "1 Ga", "distance_Å": 2.17}, {"to": "2 Ga", "distance_Å": 2.63}], "O's_neighbours_in_the_pure_crystal": [{"to": "2 Ga", "distance_Å": 1.84, "stretching_constant_eV_per_Å2": 12.7}, {"to": "1 Ga", "distance_Å": 1.94, "stretching_constant_eV_per_Å2": 5.4}]}, "PBEsol": {"mean_conductivity_at_300_K_without_free_carriers_W_per_m_K": {"pure": 17.2, "1e17 per cm³": 17.2, "1e18 per cm³": 17.1, "1e19 per cm³": 16.5, "1e20 per cm³": 12.9, "1e21 per cm³": 6.96}, "defects_per_cm3_that_lower_it_by": {"a tenth": 2.6e+19, "half": 5e+20}, "with_1e20_defects_per_cm3": {"fall_at_300_K_percent": 25, "added_thermal_resistivity_at_300_K_m_K_per_kW": 19, "other_conductivities_W_per_m_K": {"along a, at 300 K": {"pure": 12.5, "with_defects": 9.82}, "along b, at 300 K": {"pure": 22.4, "with_defects": 16.0}, "across a and b, at 300 K": {"pure": 16.8, "with_defects": 12.8}, "at 200 K": {"pure": 29.1, "with_defects": 19.0}, "at 400 K": {"pure": 12.3, "with_defects": 9.93}, "at 600 K": {"pure": 7.93, "with_defects": 6.88}, "with boundaries that limit free paths to 20 nm, at 300 K": {"pure": 5.83, "with_defects": 4.68}, "with boundaries that limit free paths to 100 nm, at 300 K": {"pure": 9.48, "with_defects": 6.96}, "with boundaries that limit free paths to 1000 nm, at 300 K": {"pure": 13.8, "with_defects": 9.85}}, "below_which_half_of_the_heat_is_carried_by_relaxation_times_at_300_K": {"frequency_THz": {"pure": 2.2}, "free_path_nm": {"pure": 72}}, "mean_scattering_rates_of_phonons_at_300_K_per_ns": {"1 THz": {"by_the_defects": 0.8, "in_the_pure_crystal": 18}, "1.5 THz": {"by_the_defects": 4.3, "in_the_pure_crystal": 40}, "2 THz": {"by_the_defects": 60, "in_the_pure_crystal": 70}, "3 THz": {"by_the_defects": 81, "in_the_pure_crystal": 140}, "4 THz": {"by_the_defects": 110, "in_the_pure_crystal": 230}, "6 THz": {"by_the_defects": 140, "in_the_pure_crystal": 350}}}, "lowest_resonance": {"frequency_THz": 2.1}, "the_neighbours_of_the_empty_site": [{"to": "1 Ga", "distance_Å": 2.16}, {"to": "2 Ga", "distance_Å": 2.64}], "O's_neighbours_in_the_pure_crystal": [{"to": "2 Ga", "distance_Å": 1.84, "stretching_constant_eV_per_Å2": 12.2}, {"to": "1 Ga", "distance_Å": 1.94, "stretching_constant_eV_per_Å2": 5.6}]}}, "agreement": "At 300 K, 1e20 of these defects per cm³ lower the mean conductivity by 25% in r²SCAN, 24% in HSE06 and 25% in PBEsol. So the methods agree closely on the added resistivity, whose largest value is 1.09 times the smallest. The lowest resonance is at 2.1 THz in r²SCAN, 1.8 THz in HSE06 and 2.1 THz in PBEsol.", "structure": {"host": {"cell_in_Å": {"r²SCAN": {"a": 12.276, "b": 3.047, "c": 5.822, "β": 103.8}, "HSE06": {"a": 12.285, "b": 3.042, "c": 5.807, "β": 103.736}, "PBEsol": {"a": 12.273, "b": 3.049, "c": 5.811, "β": 103.733}}, "sites_in_r²SCAN": [["Ga", "4i", 0.0907, 0.0, 0.295], ["Ga", "4i", 0.3412, 0.0, 0.1853], ["O", "4i", 0.1647, 0.0, 0.6094], ["O", "4i", 0.1733, 0.0, 0.0629], ["O", "4i", 0.4963, 0.0, 0.7561]], "starting_structure": "a measured one from the Crystallography Open Database"}, "nearby_atoms_in_r²SCAN_in_Å_from_the_empty_site_with_x_along_a_and_y_in_the_plane_of_a_and_b": [["Ga", 2.12, 0.0, 0.38], ["Ga", -1.66, -2.0, -0.47], ["Ga", -1.66, 2.0, -0.47], ["O", -0.58, 0.0, 2.62], ["O", 2.14, -1.48, -0.81], ["O", 2.14, 1.48, -0.81], ["O", 1.73, -1.48, 1.71], ["O", 1.73, 1.48, 1.71], ["O", 0.76, 0.0, -2.88], ["O", -0.15, 3.0, -0.03], ["O", -0.15, -3.0, -0.03], ["O", -1.48, -1.51, -2.17], ["O", -2.4, -1.49, 1.09], ["O", -1.48, 1.51, -2.17], ["O", -2.4, 1.49, 1.09]]}, "notes": {"on all the methods": ["These values are for this defect alone, spread at random, with no clusters or precipitates. The higher concentrations may be far more than the crystal can dissolve.", "A charged defect comes with free carriers or with other defects that balance its charge, and their own scattering is left out, as is any heat that carriers conduct. For a shallow dopant, the free carriers can scatter more than the dopant does.", "The charge's pull on the ions is included only within the supercell. In 16 tests in r²SCAN, carrying it on to 11 Å by Coulomb's law typically raised the added resistivity by about 10% (from −4 to +21%), so it's probably a little low here, unless other charges screen that pull. The rates at the lowest frequencies typically rose by half, and at most nearly threefold, while some others fell. In 56 more tests it moved the lowest resonance by over 10% in about a tenth, and at most by a factor of two.", "Spin–orbit coupling is left out.", "In r²SCAN, the added resistivity at 1e20 per cm³ changes by 3.5% without the finest mesh of wavevectors, by relaxation times, and by 2.6% if the second neighbours' own force constants come from the strain alone.", "One of the pure crystal's shear moduli can be found from its long waves in two ways, which elasticity requires to agree. As speeds of sound, they differ by 8% in r²SCAN, probably from errors in the supercell's most distant force constants. ", "The pure crystal's own force constants and scattering rates were calculated once beforehand, in 1,291 core-hours, which the runs below leave out.", "VASP prints its BRMIX warning once in a charged cell's first, rough run, since that starts from neutral atoms' density. That one is harmless."]}, "run_times": ["r²SCAN relaxation in VASP, 8 runs (89 atoms): 538 to 1,688 s each on 16 vCPUs (AMD EPYC, Intel Xeon).", "r²SCAN force constants in VASP, 5 runs (89 atoms): 1,319 to 3,709 s each on 16 vCPUs (Intel Xeon).", "the change in the force constants, and the supercell's stability, 4 runs: 1 to 2 s each on 4 vCPUs (AMD EPYC, Intel Xeon).", "r²SCAN relaxation in VASP, 2 runs (159 atoms): 744 to 1,635 s each on 32 vCPUs (Intel Xeon).", "r²SCAN force constants in VASP, 6 runs (159 atoms): 1,584 to 3,400 s each on 32 vCPUs (AMD EPYC, Intel Xeon).", "the T-matrix, and the Boltzmann equation in phono3py, 3 runs: 116 to 171 s each on 16 vCPUs (AMD EPYC, Intel Xeon).", "the scattering's phase shifts, for any resonances, 3 runs: 68 to 99 s each on 16 vCPUs (Intel Xeon).", "HSE06 relaxation in VASP, 2 runs (89 atoms): 789 to 2,138 s each on 32 vCPUs (AMD EPYC).", "HSE06 force constants in VASP, 6 runs (89 atoms): 2,336 to 3,977 s each on 32 vCPUs (AMD EPYC, Intel Xeon).", "PBEsol relaxation in VASP (89 atoms): 401 s on 16 vCPUs (AMD EPYC).", "PBEsol force constants in VASP (89 atoms): 2,660 s on 16 vCPUs (AMD EPYC)."]}